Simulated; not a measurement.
{"formula": "SrY4In5", "space_group": "P4/mmm", "property": "orbital make-up of the electronic states", "method": {"name": "r²SCAN, with Löwdin's projections of the states", "program": "our DFT code", "known_error": "In our tests on 61 crystals, our DFT code and VASP agreed within 0.05 eV on a centre and 1 point on a share nine times in ten, but another choice of orbitals often changes a share by 10 to 60% of itself, and typically moves a centre by 0.1 eV, or by 0.3 for an early metal's d and 0.7 for a metal's p."}, "notes": ["Our DFT code projects the states on free atoms' orbitals, made orthogonal by Löwdin's method, and our own script averages over energy, so counts and shares are approximate.", "A shell's centre is the mean energy of the middle 80% of its filled states, over all its element's atoms, and its marks are the means around their 10% and 90% points. Its count includes its share of the bonds, so a formally empty shell has one too.", "Energies are from the Fermi level, and states are counted down to −17 eV. A shell may have gaps between its marks, so its centre is a mean and needn't be a level. Weight in a distant band can pull a mark far out, and the centre too.", "Densities of states are of both spins, and are converged to about 5%, except beside narrow peaks and in dips. Those at the Fermi level are averaged over about 0.1 eV, so beside a steep edge they take in its tail.", "The rest of the states lies in shells that aren't named, such as most elements' outer s, or in no orbital, as between the atoms. Most metals' empty p shells aren't projected on, so their neighbours' counts and shares take in part of that weight.", "The empty d shell of Sr is projected on for the shares, and not for the counts.", "The d shells of Sr and Y are wide enough to take in part of the neighbours' states, so their weight in the filled states and at the Fermi level can be too high.", "These states are calculated without spin–orbit coupling, which would split In 5p."], "structure": {"cell": {"a": 3.823, "c": 19.005}, "sites": [["Sr", "1a", 0, 0, 0], ["Y", "2g", 0, 0, 0.2102], ["Y", "2g", 0, 0, 0.4036], ["In", "1d", 0.5, 0.5, 0.5], ["In", "2h", 0.5, 0.5, 0.1169], ["In", "2h", 0.5, 0.5, 0.3079]], "relaxed_in": "r²SCAN", "starting_structure": "a calculated one from the Alexandria database"}, "values": {"filled_shells": {"Y 4d": {"electrons_per_atom": 2.1, "centre_eV": -2.06, "lower_mark_eV": -5.7, "upper_mark_eV": -0.3}, "In 5s": {"electrons_per_atom": 1.3, "centre_eV": -5.76, "lower_mark_eV": -7.2, "upper_mark_eV": -3.0}, "In 5p": {"electrons_per_atom": 2.3, "centre_eV": -2.06, "lower_mark_eV": -5.0, "upper_mark_eV": -0.6}}, "states_at_the_fermi_level_per_eV_per_atom": 0.56, "mean_states_per_eV_per_atom_in_ranges_from_the_fermi_level": {"−1.5 to 0 eV": 0.55, "−0.3 to 0 eV": 0.48, "0 to 0.3 eV": 0.57, "0 to 1.5 eV": 0.94}, "shares_at_the_fermi_level_percent": {"Y 4d": 55, "In 5p": 24, "Sr 4d": 10, "In 5s": 5, "the rest": 6}, "states_at_the_fermi_level_per_eV_per_atom_of_its_element": {"Sr 4d": 0.55, "Y 4d": 0.77, "In 5s": 0.058, "In 5p": 0.27}}, "ground_state": {"method": "r²SCAN", "program": "our DFT code", "energy_above_hull_meV_per_atom": 22, "magnetic_order": "none"}, "notes_on_the_results": {"notes": ["Within 1.5 eV of the Fermi level the density of states, per eV and atom and averaged over about 0.1 eV, is highest (1.31) at +0.90 eV. Within 1.5 eV of the Fermi level it is lowest (0.47) at −0.20 eV."]}, "run_times": {"this_property": ["Our DFT code, r²SCAN single point with density of states, 2 runs (10 atoms, 243 k-points, 1,156-point k-mesh for the density of states): 18 to 21 s each on 16 vCPUs (AMD EPYC).", "Of these, the runs added for the analysis of the shells (methods run: r²SCAN) used 4.8 vCPU-minutes.", "Of these, the runs added for the analysis of the Fermi level (methods run: r²SCAN) used 5.6 vCPU-minutes.", "A calculation may also rest on runs that weren't added for it."]}}